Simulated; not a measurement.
{"subject": "Segregation of Cu to the coherent interface of Ir(111) with Ru(0001)", "series": ["Guests at the coherent interface of Ir(111) with Ru(0001), in which the guest changes", "Cu at the interfaces of Ir (fcc), in which the other material or the faces that meet changes"], "method": "Plane-wave PAW r²SCAN, at a cutoff of 570 eV, with no spin–orbit coupling, zero-point energy or entropy. The periodic cell has 120 sites and one guest for every 0.77 nm² of the interface, 9.4 Å from its images. Its size is fixed, and its second interface, whose atoms are held, is 13.3 Å away across the Ir. The learned potential PET-MAD proposed forms at the interface from 16 starts. r²SCAN relaxed 2 of those forms, mostly the likeliest to be lowest. The perfect crystal, in a cell of 108 sites, was searched likewise. The starts had the guest both on sites and in holes, and an atom that it replaces goes to the perfect crystal. A guest beside a vacancy wasn't tried, and a large one may lie lower there. Nor was it tried on the sites of the Ru or inside that, where it may lie lower. Relaxations ran to 0.015 eV/Å, looser than the program's default, on 6 k-points with a Gaussian smearing of 0.25 eV. Each energy is a single point on 36 k-points, at a smearing of 0.15 eV, with a search for lower electronic states, extrapolated to no smearing. In those the program solves a few k-points and interpolates to the rest, which isn't its default, and the search's trials take a coarser mesh. The other cells' meshes are about as dense. The other methods are such single points on r²SCAN's lowest structures, scaled to their own volume of Ir: PBEsol (360 eV, lengths × 0.9959) and RPBE (360 eV, lengths × 1.011). Neighbours are an element's atoms up to 1.25 times as far as its nearest. A segregation energy is a form's energy less that of the guest's lowest form in the perfect crystal, so a negative one means that the interface binds it. Whether the guest would dissolve or precipitate isn't tested.", "known_errors": "In our tests on 6 cases at interfaces, twice the area moved the lowest segregation energy by 0.04 eV on average (8% of the mean size, and at most 0.11 eV), and the change in the work of separation by 0.07 eV on average (8% of the mean size, and at most 0.18 eV). Harder searches on other potentials found a form over 0.05 eV lower, in the bulk or at the interface, in none of 20 random cases, and on the faces in 4 of 20. None of those tests had a compound wire or SiO2. ", "lab_check": "Too few measurements could be compared to pass or fail our segregation energies at interfaces. Against the only one, a loosely measured enthalpy at Al's interface with Al₂O₃, r²SCAN bound the guest too weakly, by 57% of the measured size.", "clean_interface": {"method": "r²SCAN", "surface_cells_of_wire_and_partner": [1, 1], "angle_between_their_shortest_lattice_vectors_deg": 0.0, "wire_strain_percent": 0, "partner_principal_strains_percent": [0.5, 0.5], "wire_thickness_A": 13.3, "partner_thickness_A": 8.5, "wire_atoms_in_a_full_layer": 12, "wire_atoms_added_at_the_interface": 0, "wires_outer_layers": [{"atoms": 12, "spacing_from_the_partners_first_layer_A": 2.17}], "pairs_across_the_interface": {"Ir-Ru": {"shortest_A": 2.68, "within_3.44_A": {"pairs_per_nm2": 46.9, "mean_A": 2.68}}}, "work_of_separation_J_m2": 5.48, "work_of_parting_one_layer_within_the_wire_J_m2": 4.76, "found_by": "learned potentials' searches over translations and the number of the wire's atoms, with the lowest forms relaxed in r²SCAN. The orientation and termination were chosen, and the interface was kept sharp."}, "in_the_perfect_crystal": [{"form": "in place of Ir", "r²SCAN": {"site_without_the_guest": {"neighbours": "12 Ir at a mean 2.72 Å", "Voronoi_volume_A3": 14.2}, "guest_to_neighbours_A": {"Ir": [2.71, 2.71, 2.71, 2.71, 2.71, 2.72, 2.72, 2.72, 2.72, 2.72, 2.72, 2.72]}, "guest_Voronoi_volume_A3": 14.2, "largest_move_of_the_host_A": 0.02, "guest_Bader_charge_e": 0.39}}], "at_the_interface": [{"form": "in place of Ir, 3.3 Å from the plane", "such_places_per_nm2": 15.62, "r²SCAN": {"site_without_the_guest": {"neighbours": "12 Ir at a mean 2.72 Å", "Voronoi_volume_A3": 14.3}, "guest_to_neighbours_A": {"Ir": [2.71, 2.71, 2.71, 2.71, 2.71, 2.71, 2.72, 2.72, 2.72, 2.73, 2.74, 2.74]}, "guest_Voronoi_volume_A3": 14.2, "largest_move_of_the_host_A": 0.02, "guest_Bader_charge_e": 0.39, "segregation_energy_eV": -0.04}}, {"form": "in place of Ir, 1.1 Å from the plane", "such_places_per_nm2": 15.62, "r²SCAN": {"site_without_the_guest": {"neighbours": "3 Ru at a mean 2.68 Å and 9 Ir at a mean 2.73 Å", "Voronoi_volume_A3": 14.1}, "guest_to_neighbours_A": {"Ru": [2.69, 2.69, 2.7], "Ir": [2.71, 2.71, 2.71, 2.72, 2.72, 2.72, 2.72, 2.72, 2.72]}, "guest_Voronoi_volume_A3": 14.1, "largest_move_of_the_host_A": 0.02, "guest_Bader_charge_e": 0.32, "segregation_energy_eV": 0.28}}], "lowest_form": {"segregation_energy_eV": {"r²SCAN": -0.04, "PBEsol": -0.03, "RPBE": -0.04}, "agreement": "In r²SCAN, PBEsol and RPBE the value is within 0.05 eV of zero."}, "cohesion": {"method": "The cell is parted between its two materials by 13 Å of vacuum, with a dipole correction, and relaxed. The change in the work of separation is the guest's energy on the faces less that in its lowest form at the interface (Rice and Wang's measure), so a positive one strengthens it and a negative one embrittles it. This is ideal brittle parting, with no plasticity, and it matters only as far as the guest gathers there. r²SCAN relaxed 5 of the potential's forms on the faces. The two materials stay joined at the cell's second interface.", "lab_check": "This sort missed its lab check, of the sign of a guest's effect on adhesion. With the guest in the lowest form that counted on either face, r²SCAN (in some cases r²SCAN+rVV10) had the right sign in 12 of 13 cases where it lowers a measured adhesion, and in 6 of 11 where it raises one (3 of 11 before we found values on oxides' faces unsound, and stopped counting them). With the guest kept on the wire's face those were 9 of 13 and 9 of 11. Most of the measurements are loose, and a bare face can be far more reactive than a real one.", "doubts": ["Some of these results are doubtful; see the notes after them."], "with_the_guest_on_the_face_of_the_wire": {"form": "in place of Ir, in the outermost plane of the face of Ir", "r²SCAN": {"site_without_the_guest": {"neighbours": "9 Ir at a mean 2.71 Å"}, "guest_to_neighbours_A": {"Ir": [2.72, 2.72, 2.72, 2.72, 2.72, 2.72, 2.75, 2.75, 2.75]}, "largest_move_of_the_host_A": 0.02, "guest_Bader_charge_e": 0.33, "change_in_work_function_eV": -0.04, "segregation_energy_eV": -0.34}, "change_in_work_of_separation_eV_per_guest": {"r²SCAN": -0.3, "PBEsol": -0.34, "RPBE": -0.33}, "at_this_coverage": {"r²SCAN": {"J_m2": -0.06, "percent_of_the_clean_work": -1.1}}, "agreement": "The methods agree on the sign. In r²SCAN, PBEsol and RPBE it lowers the work of separation of the interface. They span 0.04 eV, or 12% of the largest."}, "with_the_guest_on_the_face_of_the_other_material": {"form": "added, 1.9 Å beyond the outermost plane of the face of Ru", "r²SCAN": {"guest_to_neighbours_A": {"Ru": [2.5, 2.5, 2.5]}, "largest_move_of_the_host_A": 0.05, "guest_Bader_charge_e": 0.05, "change_in_work_function_eV": -0.37, "segregation_energy_eV": 0.04}, "change_in_work_of_separation_eV_per_guest": {"r²SCAN": 0.08, "PBEsol": -0.02, "RPBE": -0.15}, "at_this_coverage": {"r²SCAN": {"J_m2": 0.02, "percent_of_the_clean_work": 0.3}}, "agreement": "The methods disagree on the sign. In RPBE it lowers the work of this parting, which isn't the easiest. In r²SCAN it raises the work of this parting, which isn't the easiest. In PBEsol the value is within 0.05 eV of zero. They span 0.23 eV, or 153% of the largest."}, "notes_on_the_results": {"doubts": ["The clean Ir parts more easily within itself, so this isn't where the joint would break, and its own atoms may also gain by staying on the other face."]}}, "structure": {"about": "The lowest form at the interface, relaxed in r²SCAN, in Å, from the guest outwards. The interface is normal to z.", "cell": [[8.156, 4.709, 0.0], [-8.156, 4.709, 0.0], [0.0, 0.0, 21.83]], "atoms": "Cu 0.00 0.00 0.00; Ir 1.36 -2.35 -0.01; Ir -1.36 2.35 -0.01; Ir -1.36 -2.35 -0.01; Ir -2.71 0.00 -0.01; Ir 2.71 0.00 -0.01; Ir 1.36 2.35 -0.01; Ir 1.36 0.78 -2.23; Ir 0.00 -1.57 -2.23; Ir -1.36 0.78 -2.23; Ir -1.36 -0.79 2.24; Ir 1.36 -0.79 2.24; Ir 0.00 1.57 2.24; Ir 2.71 -1.56 -2.22; Ir 0.00 3.13 -2.22; Ir -2.71 -1.56 -2.22; Ir 0.00 -3.13 2.23; Ir -2.71 1.57 2.23; Ir 2.71 1.57 2.23; Ru 1.36 0.78 4.41; Ru 0.00 -1.57 4.41; Ru -1.36 0.78 4.41; Ir 4.08 2.35 -0.01; Ir 0.00 -4.71 -0.01; Ir 4.08 -2.35 -0.01; Ir 4.08 0.79 -2.22; Ir -1.36 -0.78 -4.44; Ir 2.72 3.14 -2.22; Ir 1.36 -3.93 -2.22; Ir -2.72 3.14 -2.22; Ir -1.36 -3.93 -2.22; Ir 1.36 -0.78 -4.44; Ir -4.08 0.79 -2.22; Ir 0.00 1.57 -4.44; Ir -2.72 -3.14 2.23; Ir -4.08 -0.79 2.23; Ir 2.72 -3.14 2.23; Ir -1.35 3.93 2.23; Ir 4.08 -0.79 2.23; Ru 2.71 -1.57 4.40; Ru 0.00 3.13 4.40; Ru -2.71 -1.57 4.40; Ir 0.00 -3.14 -4.44; Ir -2.72 1.57 -4.44; Ir 2.72 1.57 -4.44; Ir 5.44 0.00 -0.01; Ir -5.44 0.00 -0.01; Ru 2.72 3.14 4.41; Ru 4.07 0.78 4.41; Ru 1.36 -3.92 4.41; Ru -2.72 3.14 4.41; Ru -4.08 0.78 4.41; Ir -2.71 -3.14 -4.44; Ir -4.07 -0.78 -4.44; Ir 2.72 -3.14 -4.44; Ir -1.36 3.92 -4.44; Ir 4.08 -0.78 -4.44; Ir 1.36 3.92 -4.44; Ir 0.00 0.00 -6.65; Ru 1.36 -0.78 6.52; Ru 0.00 1.57 6.52; Ru -1.36 -0.78 6.52; Ir -1.36 -2.35 -6.66; Ir -2.72 0.00 -6.66; Ir 1.36 -2.35 -6.66; Ir -1.36 2.36 -6.66; Ir 2.72 0.00 -6.66; Ir 1.36 2.36 -6.66; Ir -6.80 -0.78 2.23; Ru 2.72 1.57 6.51; Ru 0.00 -3.14 6.51; Ru -2.72 1.57 6.51; Ru 4.08 -0.79 6.51; Ru 1.36 3.92 6.51; Ru -4.08 -0.79 6.51; Ru 6.80 0.78 4.41; Ir 0.00 -4.70 -6.65; Ir -4.07 2.35 -6.65; Ir 4.07 2.35 -6.65; Ir -5.44 0.00 -6.66; Ir 5.44 0.00 -6.66; Ru 5.43 1.57 6.51; Ru -5.44 1.57 6.51; Ru 1.36 0.79 8.64; Ru -1.36 0.78 8.64; Ru 0.00 -1.57 8.64; Ir 0.00 -1.57 -8.91; Ir -1.36 0.79 -8.91; Ir 1.36 0.79 -8.91; Ru 2.72 -1.57 8.64; Ru 0.00 3.14 8.64; Ru -2.72 -1.57 8.64; Ir -2.72 -1.57 -8.91; Ir 2.72 -1.57 -8.91; Ir 0.00 3.14 -8.91; Ru 6.80 -0.78 6.51; Ru 2.72 3.14 8.64; Ru 4.08 0.79 8.64; Ru -4.08 0.78 8.64; Ir -1.36 -3.92 -8.91; Ir -4.08 0.79 -8.91; Ir 4.08 0.79 -8.91; Ru 5.44 -1.57 8.64; Ir -5.44 -1.57 -8.91; Ir 5.44 -1.57 -8.91; Ru -1.36 -0.78 10.75; Ru 0.00 1.57 10.75; Ru 1.36 -0.78 10.75; Ru 6.80 0.78 8.64; Ru -6.80 0.78 8.64; Ru -2.72 1.57 10.75; Ru 0.00 -3.14 10.75; Ru 2.72 1.57 10.75; Ir -6.80 0.79 -8.91; Ru -2.72 -3.14 10.75; Ru -4.08 -0.78 10.75; Ru 2.72 -3.14 10.75; Ru 4.08 -0.78 10.75; Ru -6.80 -0.78 10.75; Ru 6.80 -0.78 10.75"}, "run_times": ["relaxations with the learned potential PET-MAD, which propose the guest's sites, 3 runs (108 to 120 atoms): 119 to 169 s each on 16 vCPUs (AMD EPYC, Intel Xeon).", "r²SCAN relaxation, 7 runs (108 to 120 atoms): 135 to 463 s each on 8 vCPUs (AMD EPYC, Intel Xeon).", "r²SCAN single point, with a search for lower electronic states, in the DFT code, 4 runs (108 to 120 atoms): 302 to 2,510 s each on 16 vCPUs (AMD EPYC, Intel Xeon).", "r²SCAN single point, with a search for lower electronic states, in the DFT code, 2 runs (108 to 120 atoms): 42 to 90 s each on one H200.", "PBEsol stresses of the perfect crystal, for its lattice, in the DFT code (1 atoms): 5 s on 16 vCPUs (AMD EPYC).", "PBEsol single point, with a search for lower electronic states, in the DFT code, 2 runs (108 atoms): 196 to 259 s each on 8 vCPUs (AMD EPYC).", "RPBE stresses of the perfect crystal, for its lattice, in the DFT code (1 atoms): 5 s on 16 vCPUs (AMD EPYC).", "RPBE single point, with a search for lower electronic states, in the DFT code, 2 runs (108 atoms): 175 to 384 s each on 8 vCPUs (AMD EPYC).", "PBEsol single point, with a search for lower electronic states, in the DFT code, 5 runs (120 to 121 atoms): 502 to 1,304 s each on 16 vCPUs (AMD EPYC, Intel Xeon).", "RPBE single point, with a search for lower electronic states, in the DFT code, 5 runs (120 to 121 atoms): 327 to 2,414 s each on 16 vCPUs (AMD EPYC, Intel Xeon).", "r²SCAN relaxation (120 atoms): 16 s on one H200.", "r²SCAN relaxation, 6 runs (120 to 121 atoms): 371 to 724 s each on 16 vCPUs (AMD EPYC, Intel Xeon).", "r²SCAN single point, with a search for lower electronic states, in the DFT code, 3 runs (120 to 121 atoms): 98 to 117 s each on one H100.", "PBEsol single point, with a search for lower electronic states, in the DFT code (120 atoms): 49 s on one H100.", "RPBE single point, with a search for lower electronic states, in the DFT code (120 atoms): 33 s on one H100."]}